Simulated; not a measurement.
{"title": "CHF₃ breaking its C–F bond, on bare NiSi(010), in the setting Pnma, whose b is the shortest axis", "sort": "an etchant's dissociation", "process": "chemical etching, by neutral molecules or atoms in a vacuum, with no ions, light or solvent", "equation": "the surface + CHF₃(g) → CHF₂ (on 1 Si) + F (on 1 Si)", "notation": "A star marks an atom that is bound to the rest of the solid, a dot a dangling bond, and (g) one molecule or atom in the gas.", "surface": "bare NiSi(010), in the setting Pnma, whose b is the shortest axis.", "molecules": ["CHF₃, trifluoromethane"], "series": [{"series": "A molecule breaks one of its bonds on a bare surface (the surface: bare NiSi(010), in the setting Pnma, whose b is the shortest axis)", "what_changes": "the etchant", "here": "CHF₃"}, {"series": "A molecule breaks one of its bonds on a bare surface (the etchant: CHF₃)", "what_changes": "the surface and its site", "here": "bare NiSi(010), in the setting Pnma, whose b is the shortest axis"}], "method": {"slab": "The slab was cut from the bulk crystal, with 5 atomic layers. The lowest 2 are held at the bulk's places. For this record DFT relaxed all but the 32 held atoms of the slab's 80 (Ni₄₀Si₄₀), in a periodic cell of 10.18 by 11.09 Å at 90° (1.13 nm²) that is 25 Å high.", "dft": "Plane-wave PAW DFT, with a cutoff of 570 eV (around which the plane waves fade out), a 3×3 mesh of k-points shifted from Γ by 0.5 and 0.5 of a step, Gaussian smearing of 0.2 eV and a dipole correction. Each gas is one molecule in a box, at the same cutoff. Structures were converged on r²SCAN+rVV10's own forces, to 0.03 eV/Å unless a doubt says otherwise, by our optimiser, in which a learned potential only chooses the next point. Each energy is then a single point with a search for lower electronic states, magnetic ones included. The values in rev-vdW-DF2 and RPBE are such single points on r²SCAN+rVV10's structures, and not those methods' own minima or saddles. RPBE has no dispersion term, so can put a state that dispersion binds, as it does a large adsorbed molecule, far too high.", "search": "Paths were searched with the potential PET-MAD (PET-MAD-S 1.6, learned from r²SCAN without spin), with D3(BJ) added. From 16 choices of reacting atoms it relaxed 108 poses with the bonds half made, tried to climb from 16 of them to saddles, and drove the bonds from 10 other starts, and found 15 paths, repeats included. The choices were of these sorts: with only F drawn to Si; with only F drawn to Ni; with F drawn to Ni and C to Si; with F drawn to Si and C to Ni; with F drawn to Si and C to Si; with F drawn to Ni and C to Ni. 4 of the lowest paths were then tried in DFT. The record gives one that runs downhill from the gas if there is one, and otherwise the lowest, preferring those without side reactions. Each saddle has a negative curvature in DFT, and was followed down on both sides. A lower path, or another reaction altogether, may exist. Any barrier between the gas and the path's start wasn't searched for in DFT. Beside those counts, a second search from 40 new starts, with another learned potential, offered DFT no further path. The lowest product was sought from poses of the whole gas, and then by 402 relaxations in another learned potential, with the fragments set down at random sites or as in like cases' products. DFT relaxed 3 of the forms that those searches gave. The times that are listed leave out those searches' runs on the potentials.", "zero_point_terms": "They are harmonic, from the vibrations of 12 atoms at and around the reacting bonds, with all the others held.", "warnings": "The optimiser's points go through the program's interface for dynamics, which can warn of a trajectory's energy whenever the search jumps to an unrelated structure. A real change of electronic state at a given structure shows against its single point, and is then listed as a doubt."}, "known_errors": ["This sort of step hasn't been checked against measurements. Where 17 saddles from the same search were set against experiments, mostly for small molecules on silicon and metals, r²SCAN+rVV10's energy from the gas was off by 0.38 eV on average (70% of their mean size), and too low in 16. In a related check of 14 measured bonds of H, O, Cl and I atoms to metals, r²SCAN+rVV10 overbound by a mean 12% (28% in the four with a halogen), where RPBE erred by 5%.", "In a random 44 steps with a whole barrier, a harder search from another seed moved that by a mean 0.04 eV (3%), and lowered no highest saddle by over 0.05 eV, but in two it found only a barrier 0.3 or 0.5 eV (5 or 48%) higher. Of eight with a partial or stray path, it lowered one by 1.05 eV (75% of those barriers' mean). Of 11 with no barrier, it gave a saddle in one. ", "Energies are electronic ones, extrapolated to no smearing, with no zero-point, thermal or entropy terms and no spin–orbit coupling. They hold for this slab and coverage, and the slab's size wasn't varied for this case."], "doubts": ["Some of these results are doubtful; see the notes after them."], "reacting_bonds": {"mechanism_searched": "One C–F bond parts. The halves were drawn towards open atoms of the surface, but are free to end anywhere, or to part further.", "site_and_mechanism": "with only F drawn to Si", "bonds_to_break": ["F83–C81"], "pairs_that_the_search_drew_together": ["Si73–F83"]}, "outcome": "One saddle was found on the path. The lowest product found with no other bond of the gas parted is another form of CHF₂ (on 1 Si) + F (on 1 Si).", "values": [{"quantity": "barrier", "definition": "The energy of the saddle less that of the adsorbed complex. The path itself starts 0.03 eV above the latter, and no barrier between those two was calculated.", "eV": {"r²SCAN+rVV10": 0.78, "rev-vdW-DF2": 0.75, "RPBE": 0.99}, "agreement": "The slab's 2 methods with dispersion span 0.03 eV, or 4% of r²SCAN+rVV10's value.", "zero_point_term_to_add_eV": {"r²SCAN+rVV10": -0.07}}, {"quantity": "saddle's energy from the gas", "definition": "The energy of the saddle less that of the reactants apart. It's negative where the saddle lies below the gas's level.", "eV": {"r²SCAN+rVV10": 0.51, "rev-vdW-DF2": 0.58, "RPBE": 1.15}, "agreement": "The slab's 2 methods with dispersion agree on the sign, and span 0.07 eV, or 14% of r²SCAN+rVV10's value. RPBE, without dispersion, has the same sign as r²SCAN+rVV10.", "zero_point_term_to_add_eV": {"r²SCAN+rVV10": -0.06}}, {"quantity": "reverse barrier", "definition": "The energy of the saddle less that of the path's end.", "eV": {"r²SCAN+rVV10": 3.01, "rev-vdW-DF2": 2.76, "RPBE": 2.76}, "agreement": "The slab's 2 methods with dispersion span 0.25 eV, or 8% of r²SCAN+rVV10's value.", "zero_point_term_to_add_eV": {"r²SCAN+rVV10": -0.05}}, {"quantity": "largest rise", "definition": "Each method's own largest rise from one state to a later one, between the reactants and the products, among the states that it calculated. In r²SCAN+rVV10 it's from the adsorbed complex to the saddle.", "eV": {"r²SCAN+rVV10": 0.78, "rev-vdW-DF2": 0.75, "RPBE": 1.15}, "agreement": "The slab's 2 methods with dispersion span 0.03 eV, or 4% of r²SCAN+rVV10's value.", "zero_point_term_to_add_eV": {"r²SCAN+rVV10": -0.07}}, {"quantity": "adsorption energy", "definition": "The energy of the adsorbed complex less that of the reactants apart. It's negative where the gas binds, before it reacts. Only places near the reacting sites were searched.", "eV": {"r²SCAN+rVV10": -0.26, "rev-vdW-DF2": -0.17, "RPBE": 0.16}, "agreement": "The slab's 2 methods with dispersion agree on the sign, and span 0.09 eV, or 35% of r²SCAN+rVV10's value. RPBE, without dispersion, has the opposite sign to r²SCAN+rVV10.", "zero_point_term_to_add_eV": {"r²SCAN+rVV10": 0.01}}, {"quantity": "reaction energy", "definition": "The energy of the path's end less that of the reactants apart. It's negative where the step releases energy. The product is the minimum in which this path ends, and may not be the lowest.", "eV": {"r²SCAN+rVV10": -2.5, "rev-vdW-DF2": -2.17, "RPBE": -1.61}, "agreement": "The slab's 2 methods with dispersion agree on the sign, and span 0.33 eV, or 13% of r²SCAN+rVV10's value. RPBE, without dispersion, has the same sign as r²SCAN+rVV10.", "zero_point_term_to_add_eV": {"r²SCAN+rVV10": -0.01}}, {"quantity": "reaction energy to the lowest product found", "definition": "The energy of the same bond's splitting, to the lowest product of a separate search over sites and conformers, which a learned potential proposed and DFT relaxed. No path to that product was calculated. This case's series take this value. In it C81 is bonded to H82, F84, F85 and Si77; F83 is bonded to Si73.", "eV": {"r²SCAN+rVV10": -2.6, "rev-vdW-DF2": -2.28, "RPBE": -1.72}, "agreement": "The slab's 2 methods with dispersion agree on the sign, and span 0.32 eV, or 12% of r²SCAN+rVV10's value. RPBE, without dispersion, has the same sign as r²SCAN+rVV10."}], "rate_constants": {"about": "log₁₀ of rates in s⁻¹ over one saddle at one site, by harmonic transition-state theory. Each takes its method's energies, and r²SCAN+rVV10's quantum vibrations of the atoms that the zero-point terms cover, with those under 50 cm⁻¹ raised to that. The spread is that of the methods with dispersion. It isn't the whole error, since tunnelling, other paths, anharmonic motion and the other atoms' entropy are left out. None is given where a barrier is too low for the theory, or from a molecule that the method binds by under 3kT. They haven't been checked against measurements, and aren't rates of growth or etching.", "tables": [{"of": "From the gas over the saddle. It's for a free site and an ideal gas at 1 Torr, and holds while adsorbed molecules mostly desorb again. None is given where they would mostly fill the site.", "rates": [{"celsius": 25, "log10_per_second": {"r²SCAN+rVV10": -6.4, "rev-vdW-DF2": -7.6, "RPBE": -17.1}, "spread_in_decades": 1.2}, {"celsius": 250, "log10_per_second": {"r²SCAN+rVV10": -2.6, "rev-vdW-DF2": -3.3, "RPBE": -8.7}, "spread_in_decades": 0.7}, {"celsius": 600, "log10_per_second": {"r²SCAN+rVV10": -0.4, "rev-vdW-DF2": -0.8, "RPBE": -4.0}, "spread_in_decades": 0.4}]}, {"of": "From the adsorbed complex over the saddle. The molecule can desorb instead, so this doesn't rank gases by how readily they react.", "rates": [{"celsius": 25, "log10_per_second": {"r²SCAN+rVV10": 0.0, "rev-vdW-DF2": 0.3, "RPBE": null}, "spread_in_decades": 0.3}, {"celsius": 250, "log10_per_second": {"r²SCAN+rVV10": 5.2, "rev-vdW-DF2": 5.4, "RPBE": null}, "spread_in_decades": 0.2}, {"celsius": 600, "log10_per_second": {"r²SCAN+rVV10": 8.0, "rev-vdW-DF2": null, "RPBE": null}}]}, {"of": "Backwards from the path's end over the saddle.", "rates": [{"celsius": 25, "log10_per_second": {"r²SCAN+rVV10": -37.1, "rev-vdW-DF2": -32.8, "RPBE": -32.9}, "spread_in_decades": 4.3}, {"celsius": 250, "log10_per_second": {"r²SCAN+rVV10": -15.3, "rev-vdW-DF2": -12.9, "RPBE": -12.9}, "spread_in_decades": 2.4}, {"celsius": 600, "log10_per_second": {"r²SCAN+rVV10": -3.7, "rev-vdW-DF2": -2.3, "RPBE": -2.3}, "spread_in_decades": 1.4}]}]}, "states": {"about": "All of these are r²SCAN+rVV10's, unless a key names another method. An atom's number is its place in the cell, and a bonded neighbour is any atom within about 1.3 times the sum of the covalent radii, which at a saddle can be a mere contact. Energies count from the surface before the step, with any arriving gas far away. An imaginary wavenumber is from DFT's curvature along a direction that the optimiser's model gave, so its size is a lower limit. Stiff vibrations are the harmonic ones above 1300 cm⁻¹, of the atoms around the reacting bonds alone. Bader's charges are left out where their basins were doubtful, and on a slab with covalent bonds between like atoms, where their signs can mislead. Löwdin's are on another scale, and are too positive by the electrons that their orbitals miss, as their mean shows. Atoms' moments are Hirshfeld's. Where a molecule has no bound empty level, its LUMO is a state of its box. The dipole is the whole cell's, and is positive where its positive end is on top.", "in_order": [{"state": "the surface before the step", "is": "a minimum", "bonded_neighbours_Å": {"Si73": "Ni71 2.22, Ni65 2.34, Ni53 2.36, Ni49 2.36, Si61 2.46"}, "loewdin_charges_e": {"Si73": -0.29, "mean of all atoms": 0.12}, "work_function_eV": 4.78, "dipole_e_Å": 0.1}, {"state": "the arriving gas", "is": "a molecule of CHF₃", "lengths_Å": {"F83–C81": 1.34}, "stiff_vibrations_per_cm": [1378, 1383, 3103], "bonded_neighbours_Å": {"C81": "H82 1.09, F84 1.34, F83 1.34, F85 1.34", "F83": "C81 1.34"}, "loewdin_charges_e": {"C81": 0.82, "F83": -0.25, "mean of all atoms": 0.06}, "homo_lumo_gap_eV": {"r²SCAN+rVV10": 9.86}}, {"state": "the adsorbed complex", "is": "a minimum off the path, the lowest that was found with the gas whole, which may lie at another site", "energy_eV": -0.26, "lengths_Å": {"F83–C81": 1.35, "F83–Ni71": 2.72, "F84–Si75": 3.35}, "stiff_vibrations_per_cm": [1374, 1376, 3083], "bonded_neighbours_Å": {"Ni71": "Si57 2.20, Si73 2.23, Si63 2.26, Si80 2.34", "Si75": "Ni69 2.21, Ni67 2.34, Ni51 2.34, Ni55 2.35, Si63 2.45", "C81": "H82 1.09, F85 1.33, F84 1.34, F83 1.35", "F83": "C81 1.35", "F84": "C81 1.34"}, "loewdin_charges_e": {"Ni71": 0.54, "Si75": -0.29, "C81": 0.81, "F83": -0.25, "F84": -0.24, "mean of all atoms": 0.12}, "work_function_eV": 4.8, "dipole_e_Å": 0.09}, {"state": "the path's start", "is": "a minimum", "energy_eV": -0.23, "lengths_Å": {"F83–C81": 1.34, "Si73–F83": 3.24}}, {"state": "the saddle", "is": "a saddle", "energy_eV": 0.51, "lengths_Å": {"F83–C81": 1.9, "Si73–F83": 1.74}, "imaginary_wavenumber_per_cm": 339, "stiff_vibrations_per_cm": [1418, 2935], "bonded_neighbours_Å": {"Si73": "F83 1.74, Ni71 2.24, Ni49 2.34, Ni65 2.38, Ni53 2.41, Si61 2.47", "C81": "H82 1.10, F84 1.28, F85 1.28", "F83": "Si73 1.74"}, "loewdin_charges_e": {"Si73": 0.12, "C81": 0.68, "F83": -0.41, "mean of all atoms": 0.12}, "moments_muB": {"cell": 0.27, "Si73": 0.01, "C81": 0.19, "F83": 0.02}, "work_function_eV": 4.28, "dipole_e_Å": 0.42}, {"state": "the path's end", "is": "a minimum", "energy_eV": -2.5, "lengths_Å": {"F83–C81": 3.21, "Si73–F83": 1.6}, "stiff_vibrations_per_cm": [1338, 2983], "bonded_neighbours_Å": {"Si73": "F83 1.60, Ni71 2.27, Ni49 2.37, Ni53 2.42, Ni65 2.43, Si61 2.50", "C81": "H82 1.10, F85 1.37, F84 1.38, Si77 1.95", "F83": "Si73 1.60"}, "loewdin_charges_e": {"Si73": 0.31, "C81": 0.28, "F83": -0.46, "mean of all atoms": 0.12}, "work_function_eV": 5.17, "dipole_e_Å": -0.14, "other_bonds_since_the_reactants": "Si77–C81 formed"}]}, "structures": {"about": "Positions in Å of the reacting groups and the atoms that hold them, with the vacuum along +z. The minima and saddles are r²SCAN+rVV10's. The slab is periodic in its plane, so two bonded atoms may be printed a cell apart.", "the path's start": "Ni49 -0.01 1.67 11.26; Ni53 2.53 1.10 11.25; Si61 3.50 3.32 11.16; Ni65 2.47 4.94 12.51; Ni71 -0.13 4.20 12.61; Si73 1.57 2.78 12.58; Si77 4.12 -0.01 12.59; C81 3.78 2.29 15.75; H82 3.98 3.11 15.05; F83 2.62 1.69 15.44; F84 3.70 2.74 17.00; F85 4.75 1.37 15.69", "the saddle": "Ni49 0.00 1.66 11.29; Ni53 2.54 1.09 11.21; Si61 3.47 3.28 11.19; Ni65 2.45 4.93 12.47; Ni71 -0.13 4.20 12.57; Si73 1.56 2.74 12.66; Si77 4.13 -0.03 12.60; C81 3.56 2.51 15.16; H82 4.18 2.60 14.26; F83 1.92 2.15 14.25; F84 3.22 3.57 15.80; F85 3.64 1.47 15.90", "the path's end": "Ni49 0.03 1.67 11.29; Ni53 2.57 1.10 11.25; Si61 3.45 3.29 11.21; Ni65 2.44 4.96 12.47; Ni71 -0.10 4.23 12.60; Si73 1.58 2.71 12.76; Si77 4.14 0.07 12.74; C81 4.64 0.62 14.55; H82 5.66 0.31 14.81; F83 1.82 2.13 14.24; F84 4.56 1.97 14.77; F85 3.78 0.02 15.43"}, "notes_on_the_results": {"doubts": ["This five-layer slab takes a (1×2) distortion of up to 0.5 Å, which is calculated and not a measured one, and an adsorbate can change it.", "The single point of the saddle has a force of 0.68 eV/Å, where the run that made its structure had 0.01. That run had no spin, and the single point has moments."]}, "run_times": ["search for the step's paths with the learned potential PET-MAD and D3(BJ) (85 atoms): 3,500 s on 16 vCPUs (AMD EPYC).", "starts for a second search with the learned potential PET-MAD and D3(BJ) (85 atoms): 545 s on 8 vCPUs (AMD EPYC).", "searches for saddles and their ends with a learned potential, and not DFT (85 atoms): 192 s on one shared H100.", "r²SCAN+rVV10 relaxation, with the learned potential PET-MAD choosing the steps, 7 runs (80 to 85 atoms): 149 to 592 s each on 16 vCPUs (AMD EPYC, AMD EPYC 9755, Intel Xeon).", "r²SCAN+rVV10 single point, with a search for lower electronic states, 10 runs (80 to 85 atoms): 431 to 1,903 s each on 16 vCPUs (AMD EPYC, AMD EPYC 9755, Intel Xeon).", "r²SCAN+rVV10 relaxation of a molecule in the DFT code, with the learned potential PET-MAD choosing the steps (5 atoms): 20 s on 8 vCPUs (AMD EPYC).", "r²SCAN+rVV10 single point of a molecule in the DFT code, with a search for lower electronic states (5 atoms): 22 s on 8 vCPUs (AMD EPYC).", "r²SCAN+rVV10 search for saddles and their ends in the DFT code, with the learned potential PET-MAD choosing the steps (85 atoms): 5,669 s on 16 vCPUs (Intel Xeon).", "rev-vdW-DF2 single point, with a search for lower electronic states, 2 runs (80 to 85 atoms): 519 to 557 s each on 16 vCPUs (AMD EPYC 9755, Intel Xeon).", "RPBE single point, with a search for lower electronic states, 2 runs (80 to 85 atoms): 330 to 419 s each on 16 vCPUs (AMD EPYC, Intel Xeon 6975P-C).", "rev-vdW-DF2 single point of a molecule in the DFT code, with a search for lower electronic states (5 atoms): 11 s on 8 vCPUs (AMD EPYC).", "RPBE single point of a molecule in the DFT code, with a search for lower electronic states (5 atoms): 7 s on 8 vCPUs (AMD EPYC).", "rev-vdW-DF2 single points on 3 structures in the DFT code, with a search for lower electronic states (85 atoms): 1,253 s on 16 vCPUs (Intel Xeon).", "RPBE single points on 3 structures in the DFT code, with a search for lower electronic states (85 atoms): 1,275 s on 16 vCPUs (AMD EPYC).", "r²SCAN+rVV10 force constants by finite differences in the DFT code, 4 runs (80 to 85 atoms): 1,948 to 4,936 s each on 16 vCPUs (AMD EPYC 9755, Intel Xeon 6975P-C).", "r²SCAN+rVV10 force constants by finite differences in the DFT code (5 atoms): 59 s on 8 vCPUs (AMD EPYC)."]}